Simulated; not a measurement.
{"formula": "Ni3Co3S8", "space_group": "R-3m", "property": "plasma frequency and Fermi velocity", "method": {"name": "r²SCAN", "program": "The DFT code and BoltzTraP2 26.3.1", "known_error": "In our tests on 28 metals, its plasma frequencies missed the measured ones by 13% in the median and were mostly too high, most of all in the magnets Fe and FeSn, at 1.7 and 2.6 times the measured."}, "notes": ["BoltzTraP2 interpolated the bands from 288 irreducible k-points. The sums over the Fermi surface are at 300 K, without spin–orbit coupling. The plasma frequency is Drude's, unscreened. All electrons are taken to have one mean free path λ, which isn't calculated. Correlations that make electrons heavier are left out."], "caution": "The crystal's structure or ground state is in some doubt; see the notes after the results.", "values": {"plasma_frequency_eV": 2.99, "rms_fermi_velocity_1e5_m_per_s": 3.25, "resistivity_times_mean_free_path_1e-16_ohm_m2": 18.9, "lowest_plasma_frequency_eV": 2.97, "highest_plasma_frequency_eV": 3.03, "resistivity_times_mean_free_path_along_best_axis_1e-16_ohm_m2": 18.5, "resistivity_times_mean_free_path_along_worst_axis_1e-16_ohm_m2": 19.7}, "structure": {"cell": {"a": 6.574, "c": 16.224}, "sites": [["Ni", "3a", 0, 0, 0], ["Ni", "6c", 0, 0, 0.3746], ["Co", "9d", 0.5, 0, 0.5], ["S", "6c", 0, 0, 0.2406], ["S", "18h", 0.1557, 0.8443, 0.0875]], "relaxed_in": "r²SCAN", "starting_structure": "a calculated one from the Alexandria database"}, "ground_state": {"method": "r²SCAN", "program": "dft", "energy_above_hull_meV_per_atom": 0, "magnetic_order": "none"}, "notes_on_the_results": {"notes": ["The plasma frequency is 2.97 eV in the ab plane and 3.03 along c, with a root mean square of 2.99. On their own k-mesh, these sums have 0.47 states per eV and atom at the Fermi level.", "The resistivity times λ is 18.5 × 10⁻¹⁶ Ω m² in the ab plane and 19.7 along c, with a harmonic mean of 18.9.", "The remaining notes are on the crystal's structure and ground state.", "Learned potentials relaxed some other structures of this formula and put them higher, and DFT didn't calculate them, so one may still be lower."]}, "run_times": {"this_property": ["r²SCAN single point with band energies (14 atoms, 6×6×6 k-mesh, bands at 44 k-points): 12 s on 4 vCPUs (AMD EPYC).", "r²SCAN single point with band energies, 4 runs (14 atoms, 6×6×6 k-mesh): from 8 s (bands at 111 k-points) to 24 s (bands at 320 k-points) on 16 vCPUs (AMD EPYC), summing to 65 s.", "BoltzTraP2, band interpolation and Boltzmann transport, 3 runs (14 atoms): from 4 s (5 bands, 44 irreducible k-points) to 5 s (6 bands, 288 irreducible k-points) on 4 vCPUs (AMD EPYC), summing to 14 s.", "Together these used 19 vCPU-minutes."]}}